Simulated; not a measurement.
{"formula": "CuInO2", "space_group": "R-3m", "property": "pair of antisites", "of": {"defect": "Cu and In on each other's sites", "ends_as": "another defect, in which an exchanged atom lies far from the site that it was given", "charge": 0}, "method": {"name": "r²SCAN supercell, relaxed in a fixed cell", "program": "dft", "known_error": "It wasn't checked against measurement; in seven tests a larger cell changed it by up to 0.34 eV, and may change it by more where the two atoms aren't neighbours or leave their sites."}, "notes": ["Two nearby atoms of unlike elements, from among Cu and In, were exchanged in a supercell of 72 atoms that repeats every 10.1 Å, and all atoms were relaxed in the fixed cell.", "Only the neutral defect was calculated, though in a crystal with a gap a charged one may cost less.", "The remaining notes are on the crystal's structure and ground state.", "r²SCAN binds monovalent Cu in oxides too weakly against divalent Cu and the metal, by about 0.1 eV for each Cu atom in our test against measurement. So it makes Cu₂O unstable against CuO and Cu, though the real one is stable.", "r²SCAN puts Cu's and Ag's filled d levels too high, so such a compound's gap is typically 0.8 to 1.5 eV too narrow, and can close."], "values": {"energy_to_exchange_two_nearby_atoms_eV": 2.4}, "structure": {"cell": {"a": 3.307, "c": 17.318}, "sites": [["Cu", "3a", 0, 0, 0], ["In", "3b", 0, 0, 0.5], ["O", "6c", 0, 0, 0.1056]], "relaxed_in": "r²SCAN", "starting_structure": "a measured one from the Crystallography Open Database"}, "ground_state": {"method": "r²SCAN", "program": "dft", "energy_above_hull_meV_per_atom": 21, "magnetic_order": "none"}, "notes_on_the_results": {"notes": ["The pair is Cu–In (3.46 Å), whose exchange takes 2.40 eV.", "The exchanged In ends 1.1 Å and the exchanged Cu ends 1.2 Å from the site that it was given, so the energy is that of what the swap turns into, and not of a plain pair of antisites. The distances that shorten by 0.4 Å or more, to under 3.6 Å, are 2 Cu–In from 3.31 to 2.58 Å, 3 Cu–Cu from 3.46 to 2.66 Å, 2 In–O from 3.78 to 2.95 Å and 2 In–O from 3.78 to 3.22 Å. Besides, 1 In and 1 Cu move by 1.1 to 1.2 Å.", "It has a moment of 0.15 μB. The crystal's gap in r²SCAN is 0.68 eV, and the swap leaves 1.0 electrons in it, about 0.4 eV above the valence band. Its empty levels lie down to about 0.1 eV under the conduction band, and further filled levels lie up to about 0.1 eV above the valence band.", "A learned potential (PET-OMat) gave DFT its first guess. It also pushed the atoms around this pair to look for other minima, and the lowest that it reached in that way led DFT to the form that counts. Also relaxed: the same pair from its first guess, 0.27 eV higher."]}, "run_times": {"this_property": ["The learned potential PET-OMat, relaxations of a supercell with an antisite pair (72 atoms, 1 defect position): 57 s on 16 vCPUs (Intel Xeon).", "r²SCAN relaxation in a fixed cell, 5 runs (72 atoms, 12 k-points): from 52 s (5 steps) to 3.8 min (spin-polarised, 10 steps) on 16 vCPUs (AMD EPYC), summing to 9.9 min.", "r²SCAN single point, 4 runs (72 atoms, spin-polarised): from 81 s (12 k-points) to 5.5 min (48 k-points) on 16 vCPUs (AMD EPYC), summing to 9.9 min.", "r²SCAN single point, 2 runs (4 atoms): 8 s (216 k-points) and 20 s (864 k-points) on 4 vCPUs (AMD EPYC).", "Together these used 5.6 vCPU-hours.", "Its runs, timed or not, include those on the perfect crystal."]}}